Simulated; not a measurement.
{"material": "perovskite CaHfO₃, as a (001) film at +1% biaxial strain", "wanted": "its permittivity, soft modes and gap, as a capacitor's dielectric", "series": ["perovskite CaMO₃, as a (001) film at +1% biaxial strain: M changes", "perovskite AHfO₃, as a (001) film at +1% biaxial strain: A changes", "perovskite CaHfO₃, as a (001) film under biaxial strain: the strain changes"], "method": "Plane-wave PAW DFT in VASP 6.6.1 (a patched build, r10), at 0 K and without spin, in a neutral periodic cell, Ca₄Hf₄O₁₂. It has a cutoff of 600 eV, mostly the GW potentials, a correction for Pulay stress, and 16 k-points, moved a quarter of a step off Γ. The learned potential PET-MAD searched for distortions from 34 shaken starts, in 2 orientations, and PBEsol relaxed its lowest 2 minima and went on from the lowest. Each functional relaxed the atoms and the lattice itself, and went on downhill wherever a vibration at Γ was unstable, alone or with a strain, whose stiffness was taken from the learned potential. So only distortions with this cell's period were tried. The film is a bulk cell with no surfaces, which can stretch and shear out of its plane. Its strain is counted from the stress-free cell's lattice in the same functional, made cubic at its own volume, and is positive in tension. Force constants are by central differences: along all 57 directions in PBEsol, and along the soft and polar ones (12 in r²SCAN+rVV10 and 11 in the LDA) in the others, with PBEsol's between the rest. Optical permittivities and Born charges are by perturbation theory, which VASP doesn't have for meta-GGAs. So each permittivity that is labelled r²SCAN+rVV10 has that functional's structure and forces, but PBEsol's optical part and Born charges on that structure. For fields of 1 MV/cm, the atoms are relaxed at fixed strain under the field's forces on their zero-field Born charges, with the symmetry that the field leaves. Gaps are on a finer mesh through Γ. A hybrid's is for the r²SCAN+rVV10 structure, as PBEsol's gap there plus the hybrid's change from it on a coarse mesh. The dielectric-dependent hybrid is PBE0 with its share of exact exchange set to 1 over PBEsol's mean optical permittivity there.", "definitions": "Permittivities are relative and at fixed strain, for one domain with classical ions at 0 K, and have no part from moving walls, hopping defects or carriers. a, b and c are the conventional axes of the ideal perovskite structure, as this cell deforms them. Where it shears them, values along a, b and c are along the three perpendicular directions that lie nearest to them. A mean is a third of the trace. A numerical range is for every force constant being 0.1 eV/Å² stiffer or softer, and a permittivity is given as over a value where a direction that carries a dipole is too flat to resolve. The permittivity between two fields is the change in electric displacement over the change in field, each applied to the relaxed cell. An axis's soft mode is the lowest transverse vibration that gives at least a tenth of the ions' permittivity along it, or else the one that gives most. Where several give about a tenth, a slight change in the forces can change which that is. Even with no strain, a film's plane can split equal vibrations, and so their share. A negative frequency is an imaginary one. A polar distortion is one that allows a polarisation which the ions on their ideal sites wouldn't, and may be only a dopant's off-centring. Shifts are from the nearest ideal sites, less the anions' mean shift. Their polarisation has no part from the electrons, and includes that of the atoms that move around a dopant or vacancy, which isn't ferroelectricity. Space groups hold within 0.012 Å, and coordinations are Hoppe's effective ones. A cell's framework is the bonds of the cations on Hf's sites, up to 1.3 times each one's mean length. The cell counts as its phase while it keeps most of the ideal framework's bonds, gains few others, and keeps roughly its shape, so it may be tilted, distorted, or rebuilt around a dopant.", "known_errors": ["Against measurements, where the first method is judged by marks that were set beforehand. In these checks alone, a cell with any polar distortion counts as having a 1/ε of 0, since none of the measured crystals is ferroelectric.", "1/ε of zirconates, hafnates, scandates and like perovskites at room temperature, in r²SCAN+rVV10, PBEsol and the LDA: 22 values are off by a mean 10%, 13% and 11%, or with signs −2.5%, −8% and −2.3% (mark 20%). That passes.", "1/ε between undoped oxides or their axes, in r²SCAN+rVV10, PBEsol and the LDA: 20 changes are off by 23%, 24% and 26% of their mean size (mark 50%); the sign is right in 20, 20 and 20 of 20 (mark 80%). That passes. Scored again afterwards, with each polar cell's own permittivity: 20 changes are off by 24%, 26% and 26% of their mean size; the sign is right in 20, 19 and 20 of 20.", "Anatase's soft mode under strain, with no measurement on strained rutile, in r²SCAN+rVV10, PBEsol and the LDA: 3 changes are off by 113%, 121% and 62% of their mean size (mark 50%); the sign is right in 3, 3 and 3 of 3 (mark 100%). That misses.", "The permittivity in a field has no check against measurements for such oxides.", "Undoped oxides' soft modes at room temperature, in r²SCAN+rVV10, PBEsol and the LDA: 11 values are off by a mean 17%, 27% and 15%, or with signs −14%, −27% and −9% (mark 15%). That misses.", "Lattice constants from rutile to RuO₂, IrO₂ and SnO₂, in r²SCAN+rVV10, PBEsol and the LDA: 6 changes are off by 10%, 17% and 16% of their mean size (mark 20%); the sign is right in 6, 6 and 6 of 6 (mark 100%). That passes.", "Undoped oxides' lattice constants at room temperature, in r²SCAN+rVV10, PBEsol and the LDA: 12 values are off by a mean 0.2%, 0.3% and 1.2%, or with signs −0.2%, −0.3% and −1.2% (mark 0.5%). That passes.", "Undoped oxides' optical permittivity, which for the first method is PBEsol's on its structure, in r²SCAN+rVV10, PBEsol and the LDA: 7 values are off by a mean 15%, 16% and 15%, or with signs 15%, 16% and 15% (mark 10%). That misses.", "Undoped oxides' gaps, mostly optical ones, in HSE06, the dielectric-dependent hybrid, r²SCAN+rVV10, PBEsol and the LDA: 18 values are off by a mean 8%, 6%, 29%, 42% and 40%, or with signs −2.6%, 3.0%, −29%, −42% and −40% (mark 10%); 11 changes are off by 38%, 20%, 38%, 48% and 43% of their mean size (mark 50%); the sign is right in 10, 11, 10, 9 and 10 of 11 (mark 80%). That passes.", "A ferroelectric cell's permittivity is that of one frozen domain. So a dopant or strain that makes it more polar can lower it here, and yet raise it at room temperature, by bringing the Curie point nearer. No such permittivity has a check against measurements.", "A finer k-mesh moved a soft mode's force constant by up to 0.1 eV/Å² in rutile, anatase and SrTiO₃, which is about 3% of a permittivity of 100, and 30% of one of 1,000. Equivalent axes can differ by as much. Four cases were repeated whole on finer meshes, which moved their gaps by under 1%.", "In the first 63 repeats in Quantum ESPRESSO, with other potentials, PBEsol's 1/ε differed by a median 3%. Soft crystals differed more: KTaO₃'s permittivity was about 330 here and 2,500 there, and BaO's 109 and 75.", "The learned potential slightly favours polar forms. Of the first 135 cells that were searched again from another seed, two ended lower, by 1 and 4 meV per formula unit. "], "static_permittivity_normal_to_the_film": {"r²SCAN+rVV10": 22.4, "PBEsol": 24.5, "LDA": 22.9}, "static_permittivity_along_a_b_c": {"r²SCAN+rVV10": [26.8, 42.6, 22.4], "PBEsol": [29.7, 51.8, 24.5], "LDA": [27.4, 48.9, 22.8]}, "mean_static_permittivity": {"r²SCAN+rVV10": 30.6, "PBEsol": 35.3, "LDA": 33.0}, "optical_permittivity_along_a_b_c": {"PBEsol on the r²SCAN+rVV10 structure": [4.46, 4.4, 4.44], "PBEsol": [4.46, 4.4, 4.44], "LDA": [4.49, 4.43, 4.48]}, "normal to the film": {"static_permittivity's_numerical_range": {"r²SCAN+rVV10": [22.1, 22.8], "PBEsol": [24.1, 24.9], "LDA": [22.5, 23.2]}, "permittivity_between_fields_of_±1_MV_per_cm": {"r²SCAN+rVV10": 22.4, "PBEsol": 24.5, "LDA": 22.9}, "polarisation_gained_in_each_field_uC_per_cm2": {"r²SCAN+rVV10": [1.9, 1.9], "PBEsol": [2.08, 2.08], "LDA": [1.94, 1.94]}, "energy_stored_in_each_field_J_per_cm3": {"r²SCAN+rVV10": [0.95, 0.95], "PBEsol": [1.04, 1.04], "LDA": [0.97, 0.97]}}, "soft_mode_along_a_b_c_per_cm": {"r²SCAN+rVV10": [114, 85, 185], "PBEsol": [108, 79, 176], "LDA": [111, 80, 180]}, "its_share_of_the_ions'_permittivity": {"r²SCAN+rVV10": [0.1, 0.1, 0.17], "PBEsol": [0.12, 0.35, 0.17], "LDA": [0.11, 0.28, 0.17]}, "the_cell's_lowest_and_highest_optical_vibration_per_cm": {"PBEsol": [79, 781]}, "gap_eV": {"r²SCAN+rVV10": 5.04, "PBEsol": 4.44, "LDA": 4.42, "HSE06": 6.15, "dielectric-dependent hybrid": 6.68}, "dielectric-dependent_hybrid's_share_of_exact_exchange": 0.226, "space_group": {"r²SCAN+rVV10": "P2_1/m", "PBEsol": "P2_1/m", "LDA": "P2_1/m"}, "a_b_c_A": {"r²SCAN+rVV10": [4.016, 4.016, 3.957], "PBEsol": [4.014, 4.014, 3.954], "LDA": [3.977, 3.977, 3.918]}, "angles_deg": {"r²SCAN+rVV10": [90.0, 91.9, 90.0], "PBEsol": [90.0, 91.9, 90.0], "LDA": [90.0, 92.1, 90.0]}, "volume_per_formula_unit_A3": {"r²SCAN+rVV10": 63.78, "PBEsol": 63.68, "LDA": 61.92}, "mean_polar_shift_of_Hf_along_a_b_c_A": {"r²SCAN+rVV10": [0.0, 0.0, 0.0], "PBEsol": [0.0, 0.0, 0.0], "LDA": [0.0, 0.0, 0.0]}, "mean_angle_at_the_anions_that_join_octahedra_deg": {"r²SCAN+rVV10": 146.6, "PBEsol": 146.2, "LDA": 145.3}, "as_a_film": {"normal_along_a_b_c": [0.02, 0.0, 1.0], "mean_stress_in_the_plane_GPa": {"r²SCAN+rVV10": 3.6, "PBEsol": 3.4, "LDA": 3.7}, "energy_over_the_stress-free_cell_meV_per_formula_unit": {"r²SCAN+rVV10": 14.6, "PBEsol": 13.8, "LDA": 14.7}}, "what_explains_them_in_r²SCAN+rVV10": {"by_element": {"Ca": {"mean_bond_A": 2.458, "shortest_bond_A": 2.332, "coordination": 6.4, "largest_shift_A": 0.3, "mean_PBEsol_born_charge_along_a_b_c_e": [2.46, 2.37, 2.45]}, "Hf": {"mean_bond_A": 2.086, "shortest_bond_A": 2.068, "coordination": 6.0, "largest_shift_A": 0.0, "mean_PBEsol_born_charge_along_a_b_c_e": [5.61, 5.54, 5.66]}, "O": {"largest_shift_A": 0.61, "mean_PBEsol_born_charge_along_a_b_c_e": [-2.69, -2.64, -2.7]}}, "framework's_bonds": {"ideal": 24, "lost": 0, "new": 0}, "valence_edge": {"over_the_mean_potential_at_the_oxygen_cores_eV": 121.46, "elements'_shares": {"O": 0.95, "Hf": 0.05}}, "conduction_edge": {"over_the_mean_potential_at_the_oxygen_cores_eV": 126.5, "elements'_shares": {"Hf": 0.84, "Ca": 0.09, "O": 0.08}}}, "changes": {"from": "perovskite CaHfO₃, as a (001) film at 0% biaxial strain", "1000 over the static permittivity normal to the film": {"r²SCAN+rVV10": 2.0, "PBEsol": 1.7, "LDA": 1.9, "methods_agree_on_the_sign": "yes"}, "1000 over the mean static permittivity": {"r²SCAN+rVV10": -3.9, "PBEsol": -4.1, "LDA": -4.2, "methods_agree_on_the_sign": "yes"}, "the permittivity between fields of ±1 MV/cm normal to the film": {"r²SCAN+rVV10": -1.0, "PBEsol": -1.1, "LDA": -1.0, "methods_agree_on_the_sign": "yes"}, "the gap, in eV": {"r²SCAN+rVV10": -0.01, "PBEsol": -0.01, "LDA": -0.01, "HSE06": -0.02, "dielectric-dependent hybrid": -0.01, "methods_agree_on_the_sign": "too close to tell"}}, "r²SCAN+rVV10_structure": {"cell_A": [[3.887, 0.0, 3.954], [-4.146, 0.0, 3.954], [0.0, -8.032, 0.0]], "fractional_positions": {"Ca": "0.9852 0.9499 0.5000; 0.0148 0.0501 0.0000; 0.5115 0.4499 0.5000; 0.4885 0.5501 0.0000", "Hf": "0.0000 0.5000 0.7500; 0.0000 0.5000 0.2500; 0.5000 0.0000 0.7500; 0.5000 0.0000 0.2500", "O": "0.1019 0.5397 0.5000; 0.8981 0.4603 0.0000; 0.3018 0.2992 0.8032; 0.3976 0.0357 0.5000; 0.3018 0.2992 0.1968; 0.6024 0.9643 0.0000; 0.1976 0.7995 0.8062; 0.1976 0.7995 0.1938; 0.8024 0.2005 0.6938; 0.6982 0.7008 0.6968; 0.8024 0.2005 0.3062; 0.6982 0.7008 0.3032"}}, "run_times": ["a search with the learned potential PET-MAD, 2 runs (20 atoms): 56 to 81 s each on 16 vCPUs (AMD EPYC, Intel Xeon).", "PBEsol relaxation in VASP, 5 runs (20 atoms): 111 to 247 s each on 16 vCPUs (AMD EPYC, Intel Xeon).", "PBEsol forces on displaced atoms in VASP, 5 runs (20 atoms): 459 to 818 s each on 16 vCPUs (AMD EPYC, Intel Xeon).", "r²SCAN+rVV10 relaxation in VASP, 2 runs (20 atoms): 643 to 703 s each on 16 vCPUs (AMD EPYC).", "PBEsol permittivity and Born charges by perturbation theory in VASP, 3 runs (20 atoms): 519 to 827 s each on 16 vCPUs (AMD EPYC).", "r²SCAN+rVV10 forces on displaced atoms in VASP, 6 runs (20 atoms): 468 to 875 s each on 16 vCPUs (AMD EPYC, Intel Xeon).", "r²SCAN+rVV10 relaxation under constant forces in VASP (20 atoms): 878 s on 16 vCPUs (Intel Xeon).", "r²SCAN+rVV10 levels on a fine mesh in VASP (20 atoms): 344 s on 16 vCPUs (AMD EPYC).", "PBEsol relaxation under constant forces in VASP (20 atoms): 232 s on 16 vCPUs (AMD EPYC).", "PBEsol levels on a fine mesh in VASP, 3 runs (20 atoms): 156 to 204 s each on 16 vCPUs (AMD EPYC).", "LDA relaxation in VASP, 2 runs (20 atoms): 164 to 231 s each on 16 vCPUs (AMD EPYC).", "LDA forces on displaced atoms in VASP, 3 runs (20 atoms): 153 to 367 s each on 16 vCPUs (AMD EPYC, Intel Xeon).", "LDA permittivity and Born charges by perturbation theory in VASP (20 atoms): 640 s on 16 vCPUs (AMD EPYC).", "LDA relaxation under constant forces in VASP (20 atoms): 190 s on 16 vCPUs (AMD EPYC).", "LDA levels on a fine mesh in VASP (20 atoms): 392 s on 16 vCPUs (AMD EPYC).", "HSE06 single point in VASP, 2 runs (20 atoms): 326 to 391 s each on 32 vCPUs (AMD EPYC).", "dielectric-dependent hybrid single point in VASP (20 atoms): 328 s on 32 vCPUs (Intel Xeon)."]}